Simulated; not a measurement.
{"formula": "La6Se5S", "space_group": "C2/m", "property": "band gap", "method": {"name": "HSE06, without phonons or spin–orbit coupling", "program": "dft", "known_error": "In our tests HSE06 closed several narrow gaps, of up to 0.3 eV, and an optical one of 0.75 eV. A zero can also be false where the real crystal has a lower symmetry."}, "notes": ["The calculation keeps the crystal's symmetry, so it could miss a gap that needs orbitals or charges to order, or atoms to pair."], "structure": {"cell": {"a": 7.409, "b": 12.82, "c": 7.403, "beta": 109.49}, "sites": [["La", "4i", 0.2568, 0, 0.7433], ["La", "8j", 0.2423, 0.3379, 0.7412], ["Se", "2a", 0, 0, 0], ["Se", "4g", 0, 0.3298, 0], ["Se", "4h", 0, 0.1662, 0.5], ["S", "2d", 0, 0.5, 0.5]], "relaxed_in": "r²SCAN+rVV10", "starting_structure": "a calculated one from the Alexandria database"}, "values": {"band_gap_eV": 0.0}, "ground_state": {"method": "r²SCAN+rVV10", "program": "dft", "energy_above_hull_meV_per_atom": 3, "band_gap_eV": 0.0, "magnetic_order": "none"}, "run_times": {"this_property": ["HSE06 single point with band energies (12 atoms, 60 k-points, bands at 12 k-points): 56 s on 16 vCPUs (AMD EPYC)."]}}